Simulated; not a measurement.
{"formula": "Y3Ni11Ge4", "space_group": "P6_3/mmc", "property": "electric field gradients and quadrupole couplings", "method": {"name": "r²SCAN", "program": "our DFT code", "known_error": "In our tests on 74 crystals, 83 quadrupole couplings of various elements lay typically 10% from the measured ones, and within 25% four times in five, though small ones can be far off."}, "notes": ["The gradients are for atoms at rest. Vzz is the tensor's principal value of largest size. A coupling is the size of eQVzz/h, for the isotope's tabulated quadrupole moment Q (Stone, IAEA, INDC(NDS)-0833, 2021). A site's number counts its element's sites in the structure's order."], "caution": "Some of these results are doubtful; see the notes after them.", "values": {"sites": {"Y": {"Vzz_1e21_V_per_m2": -2.0, "asymmetry": 0.62}, "Ni1": {"Vzz_1e21_V_per_m2": 0.61, "asymmetry": 0.0, "isotope": "61Ni", "quadrupole_coupling_size_MHz": 2.38, "highest_NQR_line_MHz": 1.19}, "Ni2": {"Vzz_1e21_V_per_m2": 0.63, "asymmetry": 0.59, "isotope": "61Ni", "quadrupole_coupling_size_MHz": 2.48, "highest_NQR_line_MHz": 1.31}, "Ni3": {"Vzz_1e21_V_per_m2": -2.16, "asymmetry": 0.29, "isotope": "61Ni", "quadrupole_coupling_size_MHz": 8.45, "highest_NQR_line_MHz": 4.29}, "Ge1": {"Vzz_1e21_V_per_m2": 12.3, "asymmetry": 0.0, "Vzz_axis": "along c", "isotope": "73Ge", "quadrupole_coupling_size_MHz": 58.5, "highest_NQR_line_MHz": 9.74}, "Ge2": {"Vzz_1e21_V_per_m2": 6.58, "asymmetry": 0.72, "Vzz_axis": "at right angles to c", "isotope": "73Ge", "quadrupole_coupling_size_MHz": 31.2, "highest_NQR_line_MHz": 4.98}}}, "structure": {"cell": {"a": 8.265, "c": 8.504}, "sites": [["Y", "6h", 0.1951, 0.3902, 0.25], ["Ni", "4f", "1/3", "2/3", 0.5074], ["Ni", "6h", 0.5655, 0.131, 0.25], ["Ni", "12k", 0.1594, 0.3188, 0.5962], ["Ge", "2b", 0, 0, 0.25], ["Ge", "6g", 0.5, 0, 0]], "relaxed_in": "r²SCAN", "starting_structure": "a calculated one from the Materials Cloud three-dimensional crystals database, as copied in the data set Massive Atomic Diversity"}, "ground_state": {"method": "r²SCAN", "program": "our DFT code", "energy_above_hull_meV_per_atom": 123, "magnetic_order": "none"}, "notes_on_the_results": {"notes": ["By Löwdin's projections, Ge1's p orbital along the axis of Vzz holds 0.93 electrons, and the two across it 1.09 each on average; Ge2's p orbital along the axis of Vzz holds 1.09 electrons, and the two across it 1.11 each on average. These counts move charge from anions to cations, so they compare only between sites with like neighbours, and to about 0.03 electron. In our tests an imbalance of under 0.2 electron followed the gradient poorly.", "The gradient at Ni1, Ni2 and Ni3 is less sure than the known error says. In our repeats of gradients over 0.3 × 10²¹ V/m² that passed our other checks, our DFT code's and VASP's sizes differed by over a quarter at 17 of 48 sites of Ni and 12 of 44 of Ir, against 4% of all others.", "At Y, Ni1, Ni2 and Ni3, a coarser mesh of k-points may change the gradient by up to a quarter, or by 0.04 × 10²¹ V/m² where it is small."]}, "run_times": {"this_property": ["Our DFT code, r²SCAN single point with electric field gradients, 2 runs (36 atoms): 25 s (5×5×5 k-mesh) and 51 s (294 k-points) on 16 vCPUs (AMD EPYC).", "Our DFT code, r²SCAN single point (36 atoms, 6×6×6 k-mesh): 67 s on 16 vCPUs (AMD EPYC).", "Together these used 38 vCPU-minutes."]}}